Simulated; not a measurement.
{"formula": "ScNiPtCu", "space_group": "Pmmm", "property": "surface energy and work function", "of": {"face": "(0 0 1)", "terminations": ["PtCu, with ScNi at 1.96 Å beneath it as cut", "ScNi, with PtCu at 1.96 Å beneath it as cut"]}, "method": {"name": "r²SCAN on a slab", "program": "dft", "known_error": "In our r²SCAN tests, work functions were 0.2 eV too low on average and up to 0.7 (37 faces of 16 crystals), and five elements' mean surface energies within 21% of measurement; compounds' are untested."}, "notes": ["The slab has no spin, so any moment that Ni would take up at the face is left out.", "The surface stress is rough: in our test on one face of a metal, it went from 0.8 to 1.9 N/m with the mesh and the thickness.", "The cut breaks 14.1 Ni–Cu (2.69 Å), 14.1 Ni–Pt (2.75 Å), 14.1 Sc–Cu (2.75 Å) and 14.1 Sc–Pt (2.69 Å) bonds per nm², for the two new faces together.", "The slab's two sides differ, so its energy and stress are their means, and any pair of numbers is in the order of the terminations.", "The slab is bare and stoichiometric. A learned potential (PET-OMat) chose its cut and starting positions, from which r²SCAN relaxed it, with its middle held. A reconstruction may have been missed, and no other thickness was tried.", "The values leave out spin–orbit coupling."], "structure": {"cell": {"a": 3.697, "b": 3.85, "c": 3.921}, "sites": [["Sc", "1a", 0, 0, 0], ["Ni", "1f", 0.5, 0.5, 0], ["Pt", "1d", 0.5, 0, 0.5], ["Cu", "1g", 0, 0.5, 0.5]], "relaxed_in": "r²SCAN", "starting_structure": "a calculated one from the Alexandria database", "slab": {"atoms": 16, "thickness_A": 15.7, "surface_cell": {"a": 3.7, "b": 3.85, "gamma": 90.0}}}, "values": {"mean_surface_energy_J_per_m2": 1.91, "work_function_eV": [4.62, 3.79], "mean_tensile_surface_stress_averaged_over_directions_N_per_m": 2.2, "outer_atoms_move_out_from_slab_middle_A": [{"Pt": -0.1, "Cu": -0.04}, {"Sc": 0.14, "Ni": -0.27}]}, "ground_state": {"method": "r²SCAN", "program": "dft", "energy_above_hull_meV_per_atom": 12, "magnetic_order": "none"}, "run_times": {"this_property": ["The learned potential PET-OMat, first guess at the structure, which DFT may not use (4 atoms): 12 s on 4 vCPUs (AMD EPYC).", "The learned potential PET-OMat, screening and relaxations of candidate slabs, 3 runs (at most 112 atoms): from 31 s (1 face) to 1.7 min (12 faces) on 16 vCPUs, summing to 2.9 min.", "r²SCAN relaxation in a fixed cell, 3 runs (cell with vacuum): from 25 s (28 atoms, 49 k-points, 4 steps) to 34 s (16 atoms, 100 k-points, 5 steps) on 16 vCPUs, summing to 88 s.", "r²SCAN single point, 3 runs (cell with vacuum): from 28 s (16 atoms, 225 k-points) to 45 s (16 atoms, 210 k-points) on 16 vCPUs, summing to 1.8 min.", "r²SCAN single point, 3 runs (4 atoms): from 40 s (3,825 k-points) to 68 s (3,630 k-points) on 4 vCPUs (Intel Xeon), summing to 2.5 min.", "Together these used 1.8 vCPU-hours.", "These runs were for 3 cuts of its faces together."]}}